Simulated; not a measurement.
{"formula": "GdB3O6", "space_group": "C2/c", "property": "magnetic ordering temperature, exchange couplings and magnons", "method": {"name": "r²SCAN fit to collinear orders' energies, with a classical Monte Carlo", "program": "The DFT code and UppASD 6.0.2", "known_error": "Our tests had too few crystals with such spins to give its error."}, "notes": ["These values belong to the calculated collinear order, which may well not be the real one, and another order would have others.", "The couplings are from the energies of collinear orders, with the relaxed crystal held. 16 runs were made, in cells of up to 40 atoms. The k-meshes have 24 to 45 points.", "The Curie–Weiss temperature is much rougher than an ordering temperature, and can have the wrong sign where couplings compete.", "A coupling's neighbours are the number of such pairs that an atom of its first site has, on average.", "With the same couplings, quantum spins S would have mean-field and Curie–Weiss temperatures (S + 1)/S times as large as these classical ones.", "The model leaves out the spins' dipolar energy, which matters where they order at a few kelvin.", "The remaining notes are on the crystal's structure and ground state.", "The gap in r²SCAN is typically 20 to 30% too narrow, by our tests.", "r²SCAN can choose the wrong magnetic order, or give one to a crystal that really has none."], "caution": "The crystal's structure or ground state is in some doubt; see the notes after the results.", "structure": {"cell": {"a": 9.686, "b": 8.031, "c": 6.251, "beta": 126.31}, "sites": [["Gd", "4e", 0, 0.2021, 0.25], ["B", "4e", 0, 0.7794, 0.25], ["B", "8f", 0.2255, 0.4354, 0.0879], ["O", "8f", 0.1014, 0.3136, -0.0048], ["O", "8f", 0.1048, 0.1106, 0.7079], ["O", "8f", 0.2009, 0.408, 0.5046]], "relaxed_in": "r²SCAN", "starting_structure": "a measured one from the Crystallography Open Database"}, "values": {"curie_temperature_K": null, "mean_field_temperature_K": null, "curie_weiss_temperature_K": 0.41, "model_keeps_the_order": null, "magnon_bandwidth_meV": null, "mean_spins_with_what_they_induce_μB": {"Gd": 7.0}, "chief_couplings": [{"pair": "Gd–Gd", "distance_Å": 3.99, "neighbours": 2, "J_meV": -0.01}, {"pair": "Gd–Gd", "distance_Å": 4.51, "neighbours": 2, "J_meV": 0.05}, {"pair": "Gd–Gd", "distance_Å": 5.72, "neighbours": 2, "J_meV": 0.0}, {"pair": "Gd–Gd", "distance_Å": 6.29, "neighbours": 4, "J_meV": 0.0}, {"pair": "Gd–Gd", "distance_Å": 6.54, "neighbours": 4, "J_meV": 0.0}]}, "measured": ["The measured magnetic order is antiferromagnetic, at low temperature (quoted by Kelly et al., arXiv:2203.01658, 2022).", "The measured Néel temperature is 1.1 K (quoted by Kelly et al., arXiv:2203.01658, 2022).", "A real order can be non-collinear, or repeat over a longer distance than any of the few arrangements that are calculated."], "ground_state": {"method": "r²SCAN", "program": "dft", "energy_above_hull_meV_per_atom": 2, "magnetic_order": "ferromagnetic", "kind_of_order_is_decided_in_this_method": false}, "notes_on_the_results": {"notes": ["They are fitted to E = −Σ J e·e over pairs of unit vectors, so a positive J favours parallel spins. There are 7 couplings, out to 7.2 Å, which take in those of longer bonds. Of the couplings, 2 are too small to tell from none, and taken as none. The fit misses the energies by 0.00 meV per spin, where those energies span 0.14 meV per spin.", "All of one atom's couplings add up to: Gd +0.11 meV.", "Cooled in UppASD, the model ends in another collinear order, under 0.01 meV per spin below this order. That gain is 1.8% of the cooled state's energy. In that state the Gd–Gd pairs at 3.99 Å that are parallel in this order have a mean cosine of −1.00, and the Gd–Gd pairs at 6.29 Å that are parallel in this order have a mean cosine of −1.00. The gain is under twice what the fit misses its own energies by, so it doesn't show which state is really lower.", "In a classical Monte Carlo (UppASD) the cooled state orders at 0.14 K, against 0.42 K in mean field. Since that state isn't the collinear order that was calculated, neither of its temperatures is given as a value. In one direction the order has next to no stiffness, so the Monte Carlo's figure depends much on the shape of the sample that was simulated, and isn't given as a value.", "The remaining notes are on the crystal's structure and ground state.", "The magnetic order is undecided, since the lowest states are too close to rank with confidence.", "The gap depends on the order: in r²SCAN and on the same k-points, another state, with opposed spins and no net moment, has a gap that is 0.08 eV wider."]}, "run_times": {"this_property": ["r²SCAN single point, 2 runs (20 atoms, 45 k-points, spin-polarised): 23 to 33 s each on 4 vCPUs (AMD EPYC).", "r²SCAN single point, 14 runs (40 atoms, spin-polarised): from 10 s (30 k-points) to 18 s (24 k-points) on 16 vCPUs (AMD EPYC), summing to 3.2 min.", "UppASD, classical Heisenberg Monte Carlo temperature scan with the model's ground state (2 spins and 14 couplings per cell, supercells of some thousands of spins): 26 s on 16 vCPUs (AMD EPYC).", "Together these used 62 vCPU-minutes."]}}